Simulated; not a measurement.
{"material": "amorphous SiO₂/largely crystalline HfO₂ with an oxide layer of 75% Pm and 25% Ce", "family": "dipole layers between amorphous silica and largely crystalline hafnia", "design": {"dopant": "Ce", "codopant": "Pm", "share": 75}, "added_cations_1e14_per_cm2": {"Ce": 1.81, "Pm": 5.44}, "method": "Learned potentials made this structure. NEP89 quenched the two films, and PET-MAD relaxed them, and then, with every mass set to 25 u, melted the middle of the stack at 5000 K, held it at 3200 K for 4.5 ps, cooled it to 1400 K in 9 ps and then to 100 K, and relaxed it. r²SCAN in our DFT code at 500 eV (PAW, Γ point, dipole correction) then relaxed it for up to 12 steps, towards 0.12 eV/Å. Atoms tagged 0 stayed where the potentials put them, and those tagged 2 moved as one body. The undoped stacks' and crystalline oxides' values were calculated beforehand in our DFT code, with the same PAW files. A threshold shift is the vacuum step of a blank, which is the same stack with a layer of HfO₂, less this stack's. The learned potential is poor for open 4f shells, so it melted La in place of Pm, and only the DFT relaxation tells the two apart. There Pm is trivalent, with its 4f electrons held in the core, so their levels are left out of the gap.", "check_against_measurements": "This method missed its check: for six elements, differences between mean shifts were 0.32 V off, where 0.25 was allowed and predicting no change gives 0.44. That supports a large change's direction, and not its size. The other quantities are unchecked. No measured shift was compared for Ce. No measured shift was compared for Pm.", "limits": "There is no silicon channel, gate metal or fixed charge, and the layer was put at the interface by hand. The potentials have no explicit long-range electrostatics. PET-MAD's energies favour large dipoles more than r²SCAN's do, so it probably exaggerates differences between layers. The slab's free faces can set its gap. The melt's height is fixed by an assumed volume for each oxide, which the added thickness mostly repeats.", "note": "This is one small glass. Its step scatters from glass to glass by 0.6 to 1.2 V, depending on the layer, so only the mean of many is a prediction. A state's shares are as our DFT code divides it among the atoms, and another division would give other shares.", "caution": "Some of these results are doubtful; see the notes after them.", "zero_of_the_shifts": "The blank only adds HfO₂ to HfO₂, which should shift nothing, yet its vacuum step lies 0.26 ± 0.05 V from that of the stack with no layer, for an unknown cause. So the zero of these shifts is unsure by about that much, and those from the blank were mostly more negative than the measured ones.", "threshold_shift_of_all_cells_V": {"mean": -0.546, "standard_error": 0.064, "cells": 127, "mean_from_the_stack_with_no_layer": -0.279}, "r2SCAN": {"vacuum_step_hafnia_less_silica_eV": -0.847, "slab_gap_eV": 1.191, "highest_filled_state_shares": {"O": 0.95, "Si": 0.0, "Hf": 0.05, "Pm": 0.0, "Ce": 0.0}, "lowest_empty_state_shares": {"O": 0.04, "Si": 0.0, "Hf": 0.0, "Pm": 0.0, "Ce": 0.95}, "threshold_shift_V": 0.299, "largest_force_left_eV_per_angstrom": 0.308, "dopants": {"Ce": {"effective_coordination_number": 4.7, "oxygen_bond_angstrom": 2.243, "share_of_its_oxygens_on_Si": 0.2, "share_of_its_oxygens_on_Hf": 0.7}, "Pm": {"effective_coordination_number": 5.38, "oxygen_bond_angstrom": 2.348, "share_of_its_oxygens_on_Si": 0.48, "share_of_its_oxygens_on_Hf": 0.55}}, "Si_O_Si_bridges": 42, "oxygens_on_one_Si": 12, "O_O_bonds": 0}, "structure_from_the_learned_potentials": {"cell_angstrom": [10.5, 10.5, 29.0], "elements": "O O Si Si O O O O O Si O O O Si Si Si O O Si O Si O O Si O Si O Si O O O O O O O Si Si O Si O Si Si Si O O O Si Si O Si O O O O Si O O Si O O O O O O Si O O O O O Si O Hf O O O O Hf Hf Hf O O O O O Hf O Hf O Hf O O O O Hf Hf O O Hf O O O Hf Hf Hf O O O O Hf O O Hf O O Hf Hf O O O O O O O O Hf O Hf O O O O Hf O O O Hf Hf O Hf O O Hf O O Pm Pm Ce Pm O Ce Pm Pm O O O O O O O O Pm O O O", "tags": "010111000101001111101011001110110110000000100001010000011011101101010011221212221111212121112222121211121222112221121122122111121112122122211212111111111111111111111", "positions_angstrom": [[4.548, 9.423, 6.075], [9.976, 3.634, 8.99], [1.286, 8.733, 8.684], [0.473, 2.485, 9.574], [1.997, 0.844, 12.158], [3.575, 0.22, 10.082], [8.358, 1.677, 8.245], [8.595, 7.397, 7.539], [8.01, 4.345, 7.35], [4.658, 6.13, 10.04], [7.079, 8.586, 5.586], [10.163, 1.613, 10.625], [4.397, 6.359, 8.462], [4.321, 5.8, 6.966], [4.043, 7.958, 12.301], [2.418, 10.19, 11.117], [9.15, 8.329, 10.21], [8.056, 4.747, 11.945], [7.626, 4.971, 10.348], [0.946, 1.65, 8.227], [9.364, 7.236, 8.998], [2.76, 8.645, 7.997], [5.911, 1.185, 9.494], [9.333, 5.223, 12.902], [8.089, 6.135, 5.359], [7.242, 4.876, 6.006], [7.162, 9.352, 14.582], [4.299, 1.515, 9.489], [5.274, 8.84, 12.967], [6.336, 0.711, 5.103], [4.436, 7.529, 10.797], [3.585, 5.083, 10.656], [6.229, 2.314, 7.143], [2.852, 9.01, 12.13], [0.086, 4.255, 12.964], [0.662, 1.818, 6.616], [0.393, 9.435, 6.009], [3.767, 2.085, 8.077], [6.037, 2.273, 5.545], [2.039, 2.406, 6.041], [8.977, 3.139, 7.814], [6.831, 1.205, 8.143], [9.19, 8.144, 11.844], [0.237, 0.528, 5.71], [6.647, 10.227, 7.522], [4.456, 2.57, 5.404], [3.451, 2.866, 6.66], [6.833, 9.329, 12.973], [1.895, 8.942, 5.568], [3.026, 3.644, 11.163], [9.952, 2.892, 6.532], [6.951, 3.549, 5.034], [3.434, 4.455, 6.942], [9.718, 8.455, 5.416], [8.378, 7.651, 5.951], [4.278, 2.633, 10.692], [1.773, 3.207, 10.252], [3.227, 8.516, 6.423], [7.235, 0.354, 12.547], [5.23, 1.406, 13.868], [9.885, 9.276, 12.758], [3.613, 6.975, 6.095], [8.575, 5.285, 14.38], [6.192, 5.741, 10.336], [6.135, 9.835, 6.025], [8.741, 5.877, 9.624], [0.512, 7.299, 8.861], [7.592, 8.14, 12.217], [0.296, 9.447, 7.622], [5.799, 5.492, 6.399], [7.365, 4.382, 15.068], [1.34, 9.523, 10.092], [1.481, 0.18, 22.437], [5.316, 8.934, 21.958], [9.389, 3.533, 19.554], [0.112, 0.184, 23.91], [1.073, 7.036, 20.157], [9.318, 1.93, 23.537], [1.48, 7.18, 22.436], [9.318, 8.928, 23.54], [2.965, 3.531, 12.761], [9.471, 0.234, 17.196], [6.455, 0.269, 20.131], [6.196, 5.392, 18.193], [5.361, 7.183, 23.916], [7.688, 4.041, 18.628], [8.172, 0.18, 23.965], [5.055, 5.461, 19.884], [2.593, 1.93, 22.153], [0.104, 5.299, 19.804], [9.754, 6.697, 12.334], [6.945, 2.213, 18.413], [0.113, 7.183, 23.91], [8.172, 3.681, 23.964], [4.065, 8.929, 23.541], [6.729, 7.18, 22.442], [6.008, 5.213, 15.064], [0.065, 5.436, 21.952], [4.416, 9.997, 17.464], [7.841, 1.93, 22.154], [8.222, 7.104, 16.45], [4.12, 3.586, 19.592], [10.394, 1.83, 16.206], [1.48, 3.68, 22.436], [7.2, 7.282, 18.312], [8.172, 7.179, 23.966], [5.361, 0.182, 23.914], [7.841, 5.431, 22.153], [7.182, 2.975, 14.285], [5.426, 1.981, 19.808], [7.843, 8.93, 22.154], [5.361, 3.682, 23.916], [4.065, 5.43, 23.542], [5.627, 8.28, 17.471], [8.916, 1.156, 14.868], [4.066, 1.929, 23.543], [7.793, 0.261, 18.517], [8.916, 5.87, 18.672], [0.066, 8.935, 21.953], [5.315, 5.435, 21.958], [6.455, 6.974, 20.221], [0.112, 3.682, 23.908], [2.92, 3.681, 23.964], [6.52, 3.812, 20.334], [1.368, 3.724, 20.253], [0.253, 1.932, 19.877], [2.98, 3.187, 15.833], [6.73, 0.179, 22.442], [4.156, 1.235, 18.44], [9.233, 0.699, 19.795], [8.052, 4.157, 16.572], [2.92, 0.18, 23.964], [9.803, 5.616, 16.524], [0.065, 1.935, 21.951], [2.594, 8.931, 22.15], [1.382, 0.337, 20.329], [9.317, 5.43, 23.538], [6.729, 3.681, 22.442], [5.314, 1.936, 21.958], [6.928, 0.912, 14.965], [3.436, 5.993, 18.93], [2.92, 7.18, 23.963], [2.243, 7.102, 17.756], [2.593, 5.431, 22.152], [0.965, 5.267, 17.913], [1.987, 5.13, 14.336], [6.489, 2.51, 11.907], [2.718, 3.513, 17.955], [0.127, 9.107, 19.469], [3.828, 10.273, 15.648], [3.197, 1.442, 14.357], [5.207, 7.247, 15.271], [10.206, 1.114, 12.745], [7.295, 3.46, 9.974], [1.018, 2.051, 17.955], [1.07, 0.989, 14.902], [0.292, 6.578, 15.138], [3.139, 6.518, 16.11], [2.866, 8.943, 18.125], [6.464, 0.319, 16.795], [0.072, 3.802, 15.876], [9.62, 8.758, 15.59], [0.333, 7.855, 17.402], [3.708, 6.808, 13.356], [8.279, 8.839, 18.821]]}, "structure_after_r2SCAN": {"cell_angstrom": [10.5, 10.5, 29.0], "elements": "O O Si Si O O O O O Si O O O Si Si Si O O Si O Si O O Si O Si O Si O O O O O O O Si Si O Si O Si Si Si O O O Si Si O Si O O O O Si O O Si O O O O O O Si O O O O O Si O Hf O O O O Hf Hf Hf O O O O O Hf O Hf O Hf O O O O Hf Hf O O Hf O O O Hf Hf Hf O O O O Hf O O Hf O O Hf Hf O O O O O O O O Hf O Hf O O O O Hf O O O Hf Hf O Hf O O Hf O O Pm Pm Ce Pm O Ce Pm Pm O O O O O O O O Pm O O O", "tags": "010111000101001111101011001110110110000000100001010000011011101101010011221212221111212121112222121211121222112221121122122111121112122122211212111111111111111111111", "positions_angstrom": [[4.548, 9.423, 6.075], [9.984, 3.68, 8.956], [1.286, 8.733, 8.684], [0.484, 2.539, 9.539], [1.965, 0.96, 11.971], [3.592, 0.211, 9.99], [8.358, 1.677, 8.245], [8.595, 7.397, 7.539], [8.01, 4.345, 7.35], [4.661, 6.191, 10.043], [7.079, 8.586, 5.586], [10.113, 1.692, 10.544], [4.397, 6.359, 8.462], [4.321, 5.8, 6.966], [3.986, 8.015, 12.346], [2.452, 10.243, 11.041], [9.084, 8.364, 10.15], [8.054, 4.595, 11.78], [7.547, 4.975, 10.236], [0.946, 1.65, 8.227], [9.356, 7.232, 8.984], [2.76, 8.645, 7.997], [5.915, 1.191, 9.487], [9.287, 5.199, 12.681], [8.089, 6.135, 5.359], [7.242, 4.876, 6.006], [7.317, 9.73, 14.385], [4.318, 1.535, 9.478], [5.268, 8.717, 13.122], [6.336, 0.711, 5.103], [4.344, 7.557, 10.842], [3.629, 5.094, 10.619], [6.229, 2.314, 7.143], [2.936, 9.211, 12.17], [0.107, 4.345, 12.793], [0.662, 1.818, 6.616], [0.393, 9.435, 6.009], [3.767, 2.085, 8.077], [6.037, 2.273, 5.545], [2.039, 2.406, 6.041], [8.977, 3.139, 7.814], [6.831, 1.205, 8.143], [9.091, 8.119, 11.769], [0.237, 0.528, 5.71], [6.647, 10.227, 7.522], [4.456, 2.57, 5.404], [3.451, 2.866, 6.66], [6.763, 9.393, 12.872], [1.895, 8.942, 5.568], [3.042, 3.672, 11.098], [9.952, 2.892, 6.532], [6.951, 3.549, 5.034], [3.434, 4.455, 6.942], [9.718, 8.455, 5.416], [8.378, 7.651, 5.951], [4.286, 2.613, 10.721], [1.809, 3.251, 10.162], [3.227, 8.516, 6.423], [7.1, 0.268, 12.075], [5.196, 1.304, 13.669], [9.846, 9.185, 12.726], [3.613, 6.975, 6.095], [8.499, 5.336, 14.138], [6.205, 5.879, 10.353], [6.135, 9.835, 6.025], [8.708, 5.875, 9.575], [0.512, 7.299, 8.861], [7.533, 8.122, 12.236], [0.296, 9.447, 7.622], [5.799, 5.492, 6.399], [7.15, 4.598, 14.779], [1.348, 9.504, 10.106], [1.114, 0.603, 22.057], [4.949, 9.357, 21.578], [8.992, 3.907, 19.281], [-0.255, 0.606, 23.53], [0.645, 7.462, 19.726], [8.951, 2.352, 23.158], [1.113, 7.603, 22.056], [8.951, 9.351, 23.16], [2.89, 3.634, 12.689], [8.583, 1.016, 16.395], [6.105, 0.708, 19.767], [5.876, 5.815, 17.756], [4.994, 7.606, 23.536], [7.32, 4.396, 18.296], [7.806, 0.602, 23.586], [4.758, 5.904, 19.51], [2.226, 2.353, 21.774], [-0.331, 5.662, 19.501], [9.684, 6.658, 12.105], [6.476, 2.625, 18.026], [-0.254, 7.605, 23.531], [7.805, 4.103, 23.585], [3.698, 9.351, 23.161], [6.362, 7.603, 22.062], [5.932, 5.595, 14.766], [-0.302, 5.858, 21.573], [4.108, 10.312, 17.166], [7.474, 2.353, 21.774], [8.074, 7.385, 16.112], [3.836, 4.068, 18.889], [10.1, 2.258, 15.657], [1.113, 4.103, 22.057], [6.962, 7.666, 17.936], [7.805, 7.602, 23.587], [4.994, 0.604, 23.535], [7.474, 5.854, 21.773], [6.723, 3.209, 14.098], [4.974, 2.393, 19.42], [7.476, 9.352, 21.774], [4.994, 4.104, 23.536], [3.698, 5.852, 23.162], [5.378, 8.594, 17.084], [8.817, 1.859, 14.057], [3.698, 2.351, 23.163], [7.335, 0.687, 18.134], [8.542, 6.215, 18.347], [-0.301, 9.357, 21.574], [4.948, 5.857, 21.579], [6.19, 7.39, 19.828], [-0.255, 4.104, 23.529], [2.553, 4.104, 23.585], [6.134, 4.217, 19.969], [1.014, 4.131, 19.87], [-0.053, 2.339, 19.463], [2.797, 3.421, 15.465], [6.363, 0.602, 22.063], [3.739, 1.518, 18.148], [8.949, 1.12, 19.159], [7.876, 4.329, 16.267], [2.554, 0.602, 23.585], [9.527, 5.868, 16.182], [-0.302, 2.358, 21.572], [2.227, 9.353, 21.77], [0.995, 0.722, 19.952], [8.95, 5.852, 23.159], [6.362, 4.103, 22.062], [4.947, 2.358, 21.578], [6.963, 1.195, 14.859], [3.077, 6.617, 18.975], [2.552, 7.602, 23.584], [1.817, 7.468, 17.701], [2.226, 5.853, 21.772], [0.542, 5.669, 17.654], [1.782, 5.241, 14.098], [6.556, 2.448, 11.77], [2.281, 3.988, 17.407], [-0.334, 9.537, 19.213], [3.383, 10.431, 15.376], [3.123, 1.579, 14.053], [4.659, 7.215, 15.363], [10.179, 0.9, 12.522], [7.1, 3.517, 9.805], [0.603, 2.423, 17.522], [0.866, 1.23, 14.613], [0.102, 6.906, 14.947], [2.736, 6.305, 16.205], [2.704, 9.179, 17.882], [5.986, 0.637, 16.501], [0.106, 4.183, 15.567], [9.491, 8.919, 15.268], [0.146, 8.579, 17.172], [3.409, 6.918, 13.365], [7.998, 9.294, 18.329]]}, "notes_on_the_results": {"known_limit": "Where our DFT code holds a lanthanide's 4f shell in the core, it uses pslibrary's PAW files with an added f projector. That projector was set by agreement with VASP, so a repeat in VASP isn't wholly independent. "}, "run_times": ["melt and quench of 2 cells with the learned potential PET-MAD, 64 runs (165 atoms): 2,588 to 6,067 s each on 4 vCPUs (AMD EPYC, Intel Xeon).", "r²SCAN relaxation in our DFT code, 128 runs (165 atoms): 529 to 2,604 s each on 16 vCPUs (AMD EPYC, Intel Xeon).", "HSE06 single point in our DFT code, 4 runs (165 atoms): 817 to 1,322 s each on 16 vCPUs (AMD EPYC, Intel Xeon)."]}